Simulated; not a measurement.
{"formula": "La3Rh4Ge2", "space_group": "C2/m", "property": "plasma frequency and Fermi velocity", "method": {"name": "r²SCAN", "program": "The DFT code and BoltzTraP2 26.3.1", "known_error": "In our tests on 28 metals, its plasma frequencies missed the measured ones by 13% in the median and were mostly too high, most of all in the magnets Fe and FeSn, at 1.7 and 2.6 times the measured."}, "notes": ["BoltzTraP2 interpolated the bands from 314 irreducible k-points. The sums over the Fermi surface are at 300 K, without spin–orbit coupling. The plasma frequency is Drude's, unscreened. All electrons are taken to have one mean free path λ, which isn't calculated. Correlations that make electrons heavier are left out."], "structure": {"cell": {"a": 11.164, "b": 4.222, "c": 8.885, "beta": 111.36}, "sites": [["La", "2a", 0, 0, 0], ["La", "4i", 0.3651, 0, 0.3078], ["Rh", "4i", 0.1538, 0, 0.4405], ["Rh", "4i", 0.2836, 0, 0.9314], ["Ge", "4i", 0.3543, 0, 0.6975]], "relaxed_in": "r²SCAN", "starting_structure": "a calculated one from the Alexandria database"}, "values": {"plasma_frequency_eV": 2.89, "rms_fermi_velocity_1e5_m_per_s": 3.82, "resistivity_times_mean_free_path_1e-16_ohm_m2": 23.5, "lowest_plasma_frequency_eV": 1.99, "highest_plasma_frequency_eV": 3.39, "resistivity_times_mean_free_path_along_best_axis_1e-16_ohm_m2": 17.4, "resistivity_times_mean_free_path_along_worst_axis_1e-16_ohm_m2": 42.4}, "ground_state": {"method": "r²SCAN", "program": "dft", "energy_above_hull_meV_per_atom": 68, "magnetic_order": "none"}, "notes_on_the_results": {"notes": ["The plasma frequency is 3.39 eV along b, 3.11 at 2° from c and 1.99 at 2° from the normal to the bc plane, with a root mean square of 2.89. On their own k-mesh, these sums have 0.48 states per eV and atom at the Fermi level.", "The resistivity times λ is 17.4 × 10⁻¹⁶ Ω m² along b, 21.5 along c and 42.4 normal to the bc plane, with a harmonic mean of 23.5."]}, "run_times": {"this_property": ["r²SCAN single point with band energies, 3 runs (9 atoms, 240 k-points): from 12 s (bands at 125 k-points) to 24 s (bands at 320 k-points) on 16 vCPUs (AMD EPYC), summing to 59 s.", "BoltzTraP2, band interpolation and Boltzmann transport, 2 runs (9 atoms, 6 bands): 3 s (125 irreducible k-points) and 3 s (314 irreducible k-points) on 4 vCPUs (AMD EPYC).", "Together these used 16 vCPU-minutes."]}}